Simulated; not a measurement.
{"formula": "Cu3Cr4O12", "space_group": "Im-3", "property": "relaxed structure and formation energy", "method": {"name": "r²SCAN+U (U = 3 eV on Cu and 1 eV on Cr)", "program": "dft", "known_error": "On oxides, oxysalts and halides of mono- and divalent Cu in our tests, each left out of the fit of its elements' energies, it missed measured formation enthalpies by 0.02 eV per atom on average. Its competing phases and elements may have used any of our builds. Put on one zero, their energies agreed within 0.13 meV per atom in nine of ten, but about one magnetic run in fifty ended in another state."}, "notes": ["A learned potential took the relaxation's first steps, and DFT finished it. No distortion of lower symmetry was looked for, except any that an order of spins or orbitals brings, so the crystal may be unstable against one.", "The hull is built from a list of measured and predicted phases of these elements, in the same method. Most of those were relaxed by a learned potential and then loosely by DFT, which in a few left the potential's cell as it was.", "The energies of the metals with a U, and of O₂, F₂ and Cl₂, each have a shift that is fitted to measured formation enthalpies.", "The formation energy is relative to Cu's fitted energy, Cr's fitted energy and O₂'s fitted energy.", "Our list of phases has no other structure of this formula, so none was compared.", "r²SCAN+U can choose the wrong magnetic order, or give one to a crystal that really has none."], "caution": "Some of these results are doubtful; see the notes after them.", "values": {"formation_energy_eV_per_atom": -1.492, "energy_above_hull_meV_per_atom": 94, "band_gap_eV": 0.0, "states_at_fermi_level_per_eV_per_atom": 0.22, "unenhanced_sommerfeld_coefficient_mJ_per_K2_per_mol_of_atoms": 0.51, "density_g_per_cm3": 5.37, "volume_Å3_per_atom": 9.61, "magnetic_order": "antiferromagnetic", "kind_of_order_is_decided_in_this_method": true, "net_moment_μB_per_formula_unit": 0.0, "dimensions_of_bonding": 3, "is_polar": false, "nearest_neighbours_Å": {"Cu–O": 1.85, "Cr–O": 1.91}, "neighbours": {"Cu": "8 O (4 at 1.85 and 4 at 2.65 Å) [CuO₄ square]", "Cr": "6 O at 1.91 Å [CrO₆ octahedron]", "O": "2 Cu at 1.85 and 2.65 Å and 2 Cr at 1.91 Å"}, "shortest_distances_of_other_pairs_Å": {"Cu–Cr": 3.1, "Cu–Cu": 3.57, "Cr–Cr": 3.57}, "lowest_mixture_of_other_formulas": [{"formula": "CrO2", "space_group": "P4_2/mnm", "share_of_atoms": 0.474, "formation_energy_eV_per_atom": -2.077, "structure_is_from": "the Materials Project"}, {"formula": "CuCrO4", "space_group": "C2/c", "share_of_atoms": 0.316, "formation_energy_eV_per_atom": -1.362, "structure_is_from": "our own calculations"}, {"formula": "CuO", "space_group": "C2/c", "share_of_atoms": 0.21, "formation_energy_eV_per_atom": -0.813, "structure_is_from": "the Materials Project"}], "energy_above_that_mixture_meV_per_atom": 94}, "structure": {"cell": {"a": 7.149}, "sites": [["Cu", "6b", 0, 0.5, 0.5], ["Cr", "8c", 0.25, 0.25, 0.25], ["O", "24g", 0, 0.1793, 0.3135]], "relaxed_in": "r²SCAN+U (U = 3 eV on Cu and 1 eV on Cr)", "before_relaxation": {"source": "a calculated one from the Alexandria database", "space_group": "Im-3", "cell": {"a": 7.297}, "sites": [["Cu", "6b", 0, 0.5, 0.5], ["Cr", "8c", 0.25, 0.25, 0.25], ["O", "24g", 0, 0.1757, 0.3169]]}}, "notes_on_the_results": {"notes": ["The states at the Fermi level are averaged over about 0.1 eV. Its bands overlap so little that this average may be what gives it most of them, so they and the Sommerfeld coefficient are only rough.", "Through its 8 O, Cu shares edges with 4 Cu and 8 Cr. Through its 6 O, Cr shares edges with 6 Cu, and corners with 6 Cr (Cr–O–Cr 138°).", "The relaxed crystal is itself among the listed phases, one built by analogy with a form of Cu₃Mo₄O₁₂.", "In its magnetic order, a distortion strains the crystal by up to 0.9% and shifts atoms by up to 0.02 Å, which is averaged out in the structure that is given.", "Occupations of the d shells' natural orbitals, out of 1 for each spin, with U = 1 eV on Cr and 3 eV on Cu: Cu, 0.99 × 3, 0.98, 0.65 in both spins; Cr, majority 0.93, 0.91, 0.64, 0.38, 0.36 and minority 0.30 × 2, 0.17, 0.13, 0.12.", "The electrons with a U may settle in several states, and this is the lowest that a search found in this cell.", "It has no gap, as the valence and conduction bands overlap, by at least 0.13 eV.", "The crystal comes out as a metal with its U, which suits insulators: a U favours moments, and an order of charges or orbitals that would open a gap can be missed."]}, "run_times": {"relaxation_and_ground_state": ["The learned potential PET-OMat, first guess at the structure, which DFT may not use (19 atoms): 10 s on 4 vCPUs (AMD EPYC).", "r²SCAN+U single point, 18 runs: from 11 s (19 atoms, 6×6×6 k-mesh, light settings) to 40 s (38 atoms, 3×3×3 k-mesh, spin-polarised, light settings) on 4 vCPUs (AMD EPYC), summing to 7.4 min.", "r²SCAN+U single point, 21 runs (spin-polarised): from 10 s (19 atoms, 6×6×6 k-mesh, light settings) to 77 s (38 atoms, 256 k-points) on 16 vCPUs (AMD EPYC), summing to 9.3 min.", "r²SCAN+U search for the lowest filling of the orbitals, 2 runs (spin-polarised, light settings): 27 s (19 atoms, 3×3×3 k-mesh) and 57 s (38 atoms, 8 k-points) on 4 vCPUs (AMD EPYC).", "r²SCAN+U relaxation, 4 runs (spin-polarised): from 21 s (19 atoms, 6×6×6 k-mesh, 6 steps) to 69 s (38 atoms, 108 k-points, 5 steps) on 16 vCPUs (AMD EPYC), summing to 2.6 min.", "r²SCAN+U single point with band energies, 3 runs (38 atoms, 256 k-points, spin-polarised): from 51 s (bands at 29 k-points) to 2.1 min (bands at 142 k-points) on 16 vCPUs (AMD EPYC), summing to 4.1 min.", "Together these used 4.9 vCPU-hours."]}}